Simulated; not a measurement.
{"formula": "Ta2CuZn3", "space_group": "P6_3/mmc", "property": "Bader charges", "method": {"name": "r²SCAN, with Bader's analysis of the density", "program": "our DFT code", "known_error": "In our tests on over 100 crystals, our DFT code's and VASP's mean charges of an element differed by 0.01 e in the median, and by about 0.3 e at most, in perchlorates, where our DFT code's match a calculation with all the electrons."}, "notes": ["A Bader charge is not an oxidation state: in a salt it's usually smaller, and in an alloy it also counts how the atoms share the space.", "Our own script averages the atoms' charges, and gives any maximum of the density on a bond between two like atoms of a non-metal or metalloid to those atoms.", "Electrons between the atoms, as in an electride, count as an atom's unless the density has a maximum there.", "The values leave out spin–orbit coupling."], "caution": "The crystal's structure or ground state is in some doubt; see the notes after the results.", "structure": {"cell": {"a": 4.991, "c": 7.94}, "sites": [["Ta", "4f", "1/3", "2/3", 0.0665], ["Cu", "2a", 0, 0, 0], ["Zn", "6h", 0.8298, 0.6596, 0.25]], "relaxed_in": "r²SCAN", "starting_structure": "a calculated one from the Alexandria database"}, "values": {"mean_charges_e": {"Ta": 0.66, "Cu": -0.52, "Zn": -0.27}, "mean_basin_volumes_Å3": {"Ta": 16.8, "Cu": 13.3, "Zn": 12.9}}, "ground_state": {"method": "r²SCAN", "program": "our DFT code", "energy_above_hull_meV_per_atom": 40, "magnetic_order": "ferromagnetic", "kind_of_order_is_decided_in_this_method": false}, "notes_on_the_results": {"notes": ["The remaining notes are on the crystal's structure and ground state.", "The magnetic order is undecided, since the lowest states are too close to rank with confidence. DFT often gives a metal weak moments that the real one lacks, so this one's may not be real."]}, "run_times": {"this_property": ["Our DFT code, r²SCAN single point with Bader charges (12 atoms, 700 k-points, spin-polarised): 28 s on 16 vCPUs (AMD EPYC)."]}}